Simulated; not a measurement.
{"formula": "Fe2Sc2O7", "space_group": "Fd-3m", "property": "Bader charges", "method": {"name": "r²SCAN+U (U = 2.5 eV on Fe), with Bader's analysis of the density", "program": "our DFT code", "known_error": "In our tests on over 100 crystals, our DFT code's and VASP's mean charges of an element differed by 0.01 e in the median, and by about 0.3 e at most, in perchlorates, where our DFT code's match a calculation with all the electrons."}, "notes": ["Sites are numbered by element in the order of the structure's list, and are given only where an element's atoms differ by 0.05 e or more.", "A Bader charge is not an oxidation state: in a salt it's usually smaller, and in an alloy it also counts how the atoms share the space.", "Our own script averages the atoms' charges, and gives any maximum of the density on a bond between two like atoms of a non-metal or metalloid to those atoms.", "Electrons between the atoms, as in an electride, count as an atom's unless the density has a maximum there.", "The remaining notes are on the crystal's structure and ground state.", "r²SCAN+U can choose the wrong magnetic order, or give one to a crystal that really has none."], "caution": "The crystal's structure or ground state is in some doubt; see the notes after the results.", "structure": {"origin_choice": 2, "cell": {"a": 9.692}, "sites": [["Fe", "16c", 0, 0, 0], ["Sc", "16d", 0.5, 0.5, 0.5], ["O", "8b", 0.375, 0.375, 0.375], ["O", "48f", 0.3383, 0.125, 0.125]], "relaxed_in": "r²SCAN+U (U = 2.5 eV on Fe)", "starting_structure": "a guess, made by putting other elements into another crystal's structure, and relaxing or resizing it with learned potentials"}, "values": {"mean_charges_e": {"Fe": 2.0, "Sc": 2.15, "O": -1.19}, "charges_of_unlike_sites_e": {"O1": -1.37, "O2": -1.15}, "mean_basin_volumes_Å3": {"Fe": 6.8, "Sc": 8.6, "O": 11.9}}, "ground_state": {"method": "r²SCAN+U", "program": "our DFT code", "energy_above_hull_meV_per_atom": 96, "magnetic_order": "ferromagnetic"}, "notes_on_the_results": {"notes": ["The remaining notes are on the crystal's structure and ground state.", "The Fe ions lie on a symmetry axis and, by a rough count from the net moment, may have their d level partly filled, and no run started from a Jahn–Teller distortion that alternates from ion to ion. So r²SCAN+U could have missed a gap that needs such a distortion, or an order of the orbitals or charges.", "The crystal comes out as a metal with its U, which suits insulators: a U favours moments, and an order of charges or orbitals that would open a gap can be missed."]}, "run_times": {"this_property": ["Our DFT code, r²SCAN+U single point with Bader charges (22 atoms, 8×8×8 k-mesh, spin-polarised): 25 s on 16 vCPUs (AMD EPYC)."]}}